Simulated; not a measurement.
{"formula": "Na3U2TiN6", "space_group": "C2/m", "property": "relaxed structure and formation energy", "method": {"name": "r²SCAN", "program": "dft", "known_error": "On compounds of Pa to Cm in our tests, with or without rVV10, it missed over 50 measured formation enthalpies by 0.07 to 0.08 eV per atom and 147 volumes by 2.2% on average. Its competing phases and elements may have used any of our builds. Put on one zero, their energies agreed within 0.13 meV per atom in nine of ten, but about one magnetic run in fifty ended in another state."}, "notes": ["A learned potential took the relaxation's first steps, and DFT finished it. No distortion of lower symmetry was looked for, except any that an order of spins or orbitals brings, so the crystal may be unstable against one.", "The values with spin–orbit coupling rest on a further run, with no atom moved and the spins started along c. All the others leave it out. With Pa to Cm we haven't tested the coupling's effect on the formation energy against measurement, and it can differ much between functionals and between programs.", "The hull is built from a list of measured and predicted phases of these elements, in the same method. Most of those were relaxed by a learned potential and then loosely by DFT, which in a few left the potential's cell as it was.", "In our tests the cohesive energies of 22 transition metals missed by 0.4 eV per atom on average, and a compound carries its elements' errors in proportion.", "In our tests the cohesive energies of Th to Cm missed by up to 1 eV per atom.", "The states at the Fermi level are averaged over about 0.1 eV.", "A label such as Na1 counts that element's sites, in the structure's order.", "The formation energy is relative to bcc Na, α-U, ω-Ti (lower in r²SCAN than its usual form) and N₂ molecules.", "Our list of phases has no other structure of this formula, so none was compared.", "A partly filled 5f shell has several states in r²SCAN, and a calculation can end in one that is up to 0.1 eV per atom above the lowest, with another gap and another ranking of the magnetic orders. In our tests, r²SCAN's volumes for metals with moments on uranium ran from 4% too small to 7% too large. In our tests against measurement, r²SCAN bound U₂N₃ too strongly, by 0.12 to 0.15 eV per atom, though it had UN's formation energy right.", "The moments on uranium are the spins alone, without the orbital moment, which opposes the spin and is usually as large or larger. The real moments on uranium, and their order, may be quite different, and in many such metals they vanish.", "Uranium has no stable isotope, so this crystal is radioactive.", "Its two gaps alone don't show whether spin–orbit coupling has inverted the bands.", "r²SCAN can give a metal moments that are too large, or that the real one lacks, and can choose the wrong order."], "caution": "Some of these results are doubtful; see the notes after them.", "values": {"formation_energy_eV_per_atom": -1.22, "energy_above_hull_meV_per_atom": 14, "cohesive_energy_eV_per_atom": 5.18, "band_gap_eV": 0.0, "states_at_fermi_level_per_eV_per_atom": 0.09, "unenhanced_sommerfeld_coefficient_mJ_per_K2_per_mol_of_atoms": 0.21, "density_g_per_cm3": 6.93, "volume_Å3_per_atom": 13.53, "magnetic_order": "antiferromagnetic", "kind_of_order_is_decided_in_this_method": false, "net_moment_μB_per_formula_unit": 0.0, "formation_energy_with_spin_orbit_eV_per_atom": -1.258, "band_gap_with_spin_orbit_eV": 0.09, "dimensions_of_bonding": 3, "is_polar": false, "nearest_neighbours_Å": {"Ti–N": 2.15, "U–N": 2.21, "Na–N": 2.55}, "neighbours": {"Na1": "6 N (4 at 2.60 and 2 at 2.64 Å) [NaN₆ octahedron, angles 78 to 102°]", "Na2": "6 N (2 at 2.55, 2 at 2.58 and 2 at 2.70 Å) [NaN₆ octahedron, angles 79 to 103°]", "U": "6 N at 2.21 Å, 3 U (2 at 3.33 and 1 at 3.34 Å) and 3 Ti at 3.34 Å [UN₆ octahedron, angles 79 to 100°]", "Ti": "6 N at 2.15 Å and 6 U at 3.34 Å [TiN₆ octahedron, angles 82 to 98°]", "N1": "1 Ti at 2.15 Å, 2 U at 2.21 Å and 3 Na (2 at 2.55 and 1 at 2.64 Å)", "N2": "1 Ti at 2.15 Å, 2 U at 2.21 Å and 3 Na (1 at 2.58, 1 at 2.60 and 1 at 2.70 Å)"}, "shortest_distances_of_other_pairs_Å": {"Na–Na": 3.18, "Na–Ti": 3.36, "Na–U": 3.4}, "lowest_mixture_of_other_formulas": [{"formula": "NaUN2", "space_group": "R-3m", "share_of_atoms": 0.667, "formation_energy_eV_per_atom": -1.274, "structure_is_from": "Alexandria"}, {"formula": "NaTi2N3", "space_group": "P-3m1", "share_of_atoms": 0.25, "formation_energy_eV_per_atom": -1.5, "structure_is_from": "our own calculations"}, {"formula": "NaN2", "space_group": "P4/mmm", "share_of_atoms": 0.062, "formation_energy_eV_per_atom": -0.142, "structure_is_from": "OQMD"}, {"formula": "Na", "share_of_atoms": 0.021}], "energy_above_that_mixture_meV_per_atom": 14}, "structure": {"cell": {"a": 5.774, "b": 10.011, "c": 5.929, "beta": 108.71}, "sites": [["Na", "2a", 0, 0, 0], ["Na", "4g", 0, 0.3412, 0], ["U", "4h", 0, 0.1668, 0.5], ["Ti", "2d", 0, 0.5, 0.5], ["N", "4i", 0.2361, 0, 0.6862], ["N", "8j", 0.2243, 0.3375, 0.6863]], "relaxed_in": "r²SCAN", "before_relaxation": {"source": "a calculated one from the Alexandria database", "space_group": "C2/m", "cell": {"a": 5.799, "b": 10.055, "c": 5.985, "beta": 108.6}, "sites": [["Na", "2a", 0, 0, 0], ["Na", "4g", 0, 0.3408, 0], ["U", "4h", 0, 0.1668, 0.5], ["Ti", "2d", 0, 0.5, 0.5], ["N", "4i", 0.2335, 0, 0.685], ["N", "8j", 0.225, 0.3363, 0.6847]]}}, "notes_on_the_results": {"notes": ["Through its 6 N, each Na shares edges with 6 Na, 4 U and 2 Ti, and corners with 4 U and 2 Ti. Through its 6 N, U shares edges with 6 Na, 3 U and 3 Ti, and corners with 6 Na. Through its 6 N, Ti shares edges with 6 Na and 6 U, and corners with 6 Na.", "The magnetic order is undecided, since the lowest states are too close to rank with confidence.", "Any gap is under 0.05 eV. Its Fermi level lies about 0.3 eV above a gap of about 1.0 eV, with 2 electrons between them for every 24 atoms. DFT can miss strong correlation in the 5f bands of uranium, so the real states at the Fermi level may be quite different."]}, "run_times": {"relaxation_and_ground_state": ["The learned potential PET-OMat, first guess at the structure, which DFT may not use (12 atoms): 16 s on 4 vCPUs (AMD EPYC).", "r²SCAN single point, 2 runs (12 atoms): 23 s (4×4×4 k-mesh, spin-polarised) and 25 s (288 k-points, light settings) on 4 vCPUs (Intel Xeon).", "r²SCAN single point, 14 runs (spin-polarised): from 10 s (12 atoms, 288 k-points, light settings) to 69 s (48 atoms, 72 k-points, light settings) on 16 vCPUs (Intel Xeon), summing to 8.8 min.", "r²SCAN relaxation, 2 runs (12 atoms, spin-polarised): 48 s (5×5×5 k-mesh, 6 steps) and 63 s (294 k-points, 2 steps) on 16 vCPUs (Intel Xeon).", "r²SCAN single point, 2 runs (spin-polarised, light settings): 40 s (24 atoms, 144 k-points) and 70 s (12 atoms, 288 k-points) on 16 vCPUs (Intel Xeon).", "r²SCAN single point with band energies (24 atoms, 324 k-points, bands at 225 k-points, spin-polarised): 1.7 min on 16 vCPUs (Intel Xeon).", "r²SCAN single point with density of states (24 atoms, 75 k-points, 600-point k-mesh for the density of states, spin-polarised): 2.5 min on 16 vCPUs (Intel Xeon).", "r²SCAN+SOC single point with density of states (24 atoms, 75 k-points, 600-point k-mesh for the density of states): 30 min on 16 vCPUs (Intel Xeon).", "r²SCAN+SOC single point with band energies, 2 runs (24 atoms, 75 k-points): 62 s (bands at 14 k-points) and 63 s (with a search for the band edges over many further k-points) on 16 vCPUs (Intel Xeon).", "Together these used 13 vCPU-hours."]}}